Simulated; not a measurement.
{"formula": "Ca3Co3(AsO4)4", "space_group": "P2_1/c", "property": "Bader charges", "method": {"name": "r²SCAN+U (U = 2.3 eV on Co), with Bader's analysis of the density", "program": "our DFT code", "known_error": "In our tests on over 100 crystals, our DFT code's and VASP's mean charges of an element differed by 0.01 e in the median, and by about 0.3 e at most, in perchlorates, where our DFT code's match a calculation with all the electrons."}, "notes": ["A Bader charge is not an oxidation state: in a salt it's usually smaller, and in an alloy it also counts how the atoms share the space.", "Our own script averages the atoms' charges, and gives any maximum of the density on a bond between two like atoms of a non-metal or metalloid to those atoms.", "The remaining notes are on the crystal's structure and ground state.", "In our tests on oxides, the gap in r²SCAN with a U missed measured ones by 0.5 eV on average, and was about as often too wide as too narrow.", "r²SCAN+U can choose the wrong magnetic order, or give one to a crystal that really has none."], "structure": {"cell": {"a": 9.024, "b": 5.066, "c": 17.143, "beta": 116.88}, "sites": [["Ca", "2a", 0, 0, 0], ["Ca", "4e", 0.3135, 0.0379, 0.2699], ["Co", "2d", 0.5, 0, 0.5], ["Co", "4e", 0.1966, 0.5216, 0.3745], ["As", "4e", 0.038, 0.5166, 0.1548], ["As", "4e", 0.4352, 0.5128, 0.5957], ["O", "4e", 0.0289, 0.6478, 0.6417], ["O", "4e", 0.0998, 0.1385, 0.5897], ["O", "4e", 0.149, 0.584, 0.8539], ["O", "4e", 0.1876, 0.0452, 0.7584], ["O", "4e", 0.2548, 0.5635, 0.5068], ["O", "4e", 0.417, 0.1972, 0.9178], ["O", "4e", 0.4365, 0.6224, 0.6876], ["O", "4e", 0.4937, 0.6988, 0.8964]], "relaxed_in": "r²SCAN+U (U = 2.3 eV on Co)", "starting_structure": "a calculated one from the Materials Project"}, "values": {"mean_charges_e": {"Ca": 1.67, "Co": 1.43, "As": 2.81, "O": -1.28}, "mean_basin_volumes_Å3": {"Ca": 12.4, "Co": 10.7, "As": 7.7, "O": 15.6}}, "ground_state": {"method": "r²SCAN+U", "program": "our DFT code", "energy_above_hull_meV_per_atom": 13, "magnetic_order": "antiferromagnetic"}, "run_times": {"this_property": ["Our DFT code, r²SCAN+U single point with Bader charges (104 atoms, 36 k-points, spin-polarised): 12 min on 32 vCPUs (AMD EPYC)."]}}